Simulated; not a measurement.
{"material": "amorphous SiO₂/largely crystalline HfO₂ with an oxide layer of 75% Bi and 25% La", "family": "dipole layers between amorphous silica and largely crystalline hafnia", "design": {"dopant": "La", "codopant": "Bi", "share": 75}, "added_cations_1e14_per_cm2": {"Bi": 5.44, "La": 1.81}, "method": "Learned potentials made this structure. NEP89 quenched the two films, and PET-MAD relaxed them, and then, with every mass set to 25 u, melted the middle of the stack at 5000 K, held it at 3200 K for 4.5 ps, cooled it to 1400 K in 9 ps and then to 100 K, and relaxed it. r²SCAN at 500 eV (PAW, Γ point, dipole correction) then relaxed it for up to 12 steps, towards 0.12 eV/Å. Atoms tagged 0 stayed where the potentials put them, and those tagged 2 moved as one body. The undoped stacks' and crystalline oxides' values were calculated beforehand in the DFT code, with the same PAW files. A threshold shift is the vacuum step of a blank, which is the same stack with a layer of HfO₂, less this stack's.", "check_against_measurements": "This method missed its check: for six elements, differences between mean shifts were 0.32 V off, where 0.25 was allowed and predicting no change gives 0.44. That supports a large change's direction, and not its size. The other quantities are unchecked. No measured shift was compared for Bi.", "limits": "There is no silicon channel, gate metal or fixed charge, and the layer was put at the interface by hand. The potentials have no explicit long-range electrostatics. PET-MAD's energies favour large dipoles more than r²SCAN's do, so it probably exaggerates differences between layers. The slab's free faces can set its gap. The melt's height is fixed by an assumed volume for each oxide, which the added thickness mostly repeats.", "note": "This is one small glass. Its step scatters from glass to glass by 0.6 to 1.2 V, depending on the layer, so only the mean of many is a prediction. A state's shares are as the DFT code divides it among the atoms, and another division would give other shares.", "zero_of_the_shifts": "The blank only adds HfO₂ to HfO₂, which should shift nothing, yet its vacuum step lies 0.26 ± 0.05 V from that of the stack with no layer, for an unknown cause. So the zero of these shifts is unsure by about that much, and those from the blank were mostly more negative than the measured ones.", "threshold_shift_of_all_cells_V": {"mean": -0.705, "standard_error": 0.06, "cells": 126, "mean_from_the_stack_with_no_layer": -0.448}, "r2SCAN": {"vacuum_step_hafnia_less_silica_eV": -0.488, "slab_gap_eV": 3.579, "highest_filled_state_shares": {"O": 0.93, "Si": 0.0, "Hf": 0.05, "Bi": 0.02, "La": 0.0}, "lowest_empty_state_shares": {"O": 0.43, "Si": 0.01, "Hf": 0.03, "Bi": 0.5, "La": 0.04}, "threshold_shift_V": -1.1, "largest_force_left_eV_per_angstrom": 0.075, "dopants": {"Bi": {"effective_coordination_number": 3.08, "oxygen_bond_angstrom": 2.127, "share_of_its_oxygens_on_Si": 0.44, "share_of_its_oxygens_on_Hf": 0.38}, "La": {"effective_coordination_number": 5.59, "oxygen_bond_angstrom": 2.406, "share_of_its_oxygens_on_Si": 0.09, "share_of_its_oxygens_on_Hf": 0.73}}, "Si_O_Si_bridges": 44, "oxygens_on_one_Si": 8, "O_O_bonds": 0}, "structure_from_the_learned_potentials": {"cell_angstrom": [10.5, 10.5, 30.0], "elements": "O Si O O Si O O O O O O O Si Si O O Si Si O O Si O O O O O O Si Si O Si Si O Si Si Si O Si O O O Si Si O O O O O Si Si O O Si Si O O O O O O Si O O O O Si O O O O Si O O O O Hf O O Hf O O O O O O O Hf O O O O O O Hf O O O O Hf O O O Hf Hf O O Hf Hf O O O O O O O O Hf O Hf O Hf Hf O Hf O Hf O Hf O Hf Hf O Hf O O Hf O Hf Hf O O Hf O Hf O O Bi Bi La Bi Bi O O O Bi O O O Bi O O O O La", "tags": "11101010001001110000010010011111101100010101111100010010000101001011001012222211221111222121212211221211112221111112122212222121211121212221121111111111111111111111", "positions_angstrom": [[2.667, 5.328, 10.556], [1.81, 7.964, 12.022], [0.052, 1.687, 10.823], [10.174, 3.996, 5.399], [9.097, 2.309, 13.912], [6.128, 1.006, 5.877], [5.596, 1.382, 10.376], [4.032, 7.667, 8.5], [0.287, 7.834, 7.715], [8.171, 8.088, 8.064], [6.158, 1.812, 17.731], [9.475, 1.37, 5.79], [5.433, 10.312, 6.771], [3.318, 4.105, 9.696], [9.799, 8.488, 10.041], [8.874, 10.281, 11.686], [9.619, 8.668, 8.464], [2.504, 10.096, 7.033], [2.319, 4.42, 5.777], [2.261, 8.677, 6.23], [0.765, 8.012, 6.17], [6.942, 6.918, 10.183], [1.303, 0.606, 6.66], [10.314, 9.224, 5.559], [8.438, 7.758, 12.199], [5.412, 8.695, 6.453], [7.575, 3.194, 5.701], [2.266, 5.118, 12.141], [4.615, 9.076, 12.09], [4.775, 3.917, 10.31], [6.993, 7.077, 11.817], [9.003, 1.284, 11.123], [10.218, 4.115, 9.983], [4.936, 7.294, 7.196], [4.838, 1.438, 11.865], [0.824, 3.122, 10.681], [6.409, 2.52, 8.003], [6.594, 1.3, 9.064], [6.242, 6.45, 7.643], [2.154, 2.937, 9.784], [8.523, 5.543, 8.623], [9.515, 8.816, 11.592], [10.264, 0.127, 6.444], [8.068, 1.395, 9.776], [1.238, 3.816, 12.102], [3.177, 8.571, 12.734], [5.633, 2.616, 12.69], [5.766, 7.983, 12.396], [9.132, 2.937, 6.107], [0.816, 5.0, 6.031], [6.099, 10.469, 8.254], [2.103, 8.03, 10.428], [6.217, 2.586, 6.378], [9.75, 4.507, 8.496], [1.427, 6.483, 12.5], [9.269, 3.171, 7.711], [0.504, 5.069, 7.629], [4.152, 6.164, 6.32], [0.719, 6.55, 5.467], [4.389, 9.237, 10.499], [3.755, 4.588, 6.55], [3.499, 5.041, 13.133], [2.544, 9.824, 8.625], [3.454, 4.271, 8.114], [0.458, 8.832, 12.357], [7.463, 6.754, 8.636], [3.241, 1.562, 11.919], [8.477, 2.255, 12.321], [3.888, 0.28, 6.63], [4.923, 3.544, 6.051], [3.254, 8.668, 9.497], [9.679, 10.195, 7.907], [0.282, 0.469, 17.283], [2.742, 2.409, 22.581], [0.016, 2.4, 22.776], [4.146, 7.65, 23.071], [2.774, 0.652, 24.532], [8.025, 0.652, 24.533], [10.09, 4.198, 18.988], [1.428, 0.439, 20.301], [0.01, 5.897, 22.78], [8.02, 4.151, 24.547], [0.999, 2.749, 19.38], [10.461, 7.593, 17.141], [4.257, 7.559, 16.42], [9.31, 3.892, 14.17], [9.393, 4.147, 23.072], [2.77, 4.149, 24.542], [0.335, 0.646, 24.591], [1.324, 7.678, 20.876], [2.733, 5.895, 22.584], [8.042, 1.667, 14.952], [7.983, 5.895, 22.586], [7.656, 5.967, 20.42], [7.992, 2.411, 22.586], [0.016, 9.395, 22.772], [6.548, 9.389, 18.803], [3.959, 7.678, 20.896], [1.483, 2.4, 24.164], [8.022, 7.648, 24.537], [9.45, 9.423, 19.114], [5.581, 7.655, 24.601], [5.253, 7.752, 19.158], [10.326, 0.863, 19.136], [4.226, 4.044, 16.387], [1.05, 5.602, 19.282], [4.146, 4.151, 23.071], [6.734, 2.403, 24.168], [5.262, 9.4, 22.779], [10.44, 1.413, 13.895], [9.133, 0.697, 20.948], [9.026, 5.976, 18.95], [9.081, 7.633, 20.909], [3.47, 4.158, 20.797], [6.582, 7.724, 20.728], [0.331, 7.648, 24.596], [2.322, 7.613, 16.808], [5.586, 0.651, 24.594], [9.398, 7.646, 23.068], [5.579, 4.151, 24.6], [7.857, 9.412, 20.418], [4.152, 0.653, 23.067], [2.77, 7.648, 24.539], [6.73, 5.9, 24.171], [5.267, 2.404, 22.778], [7.801, 2.454, 20.559], [5.259, 5.903, 22.785], [2.585, 9.284, 20.38], [2.74, 9.398, 22.583], [2.612, 6.055, 20.453], [10.451, 7.546, 19.245], [6.834, 4.302, 16.018], [1.482, 9.396, 24.164], [3.844, 2.153, 18.883], [7.992, 9.398, 22.584], [2.655, 2.226, 20.44], [0.328, 4.147, 24.598], [9.403, 0.647, 23.066], [6.732, 9.4, 24.166], [3.928, 0.596, 20.934], [8.933, 2.395, 18.916], [1.478, 5.895, 24.168], [6.642, 4.076, 20.38], [5.238, 0.583, 19.08], [9.183, 4.162, 20.916], [3.748, 6.234, 18.808], [8.771, 5.183, 15.698], [6.598, 3.877, 11.319], [5.143, 4.224, 18.519], [10.197, 9.412, 16.044], [2.019, 0.96, 13.671], [9.986, 4.156, 16.998], [1.694, 9.028, 15.556], [4.025, 9.472, 18.893], [6.125, 2.305, 15.639], [1.784, 8.425, 18.633], [2.615, 2.556, 14.765], [6.42, 6.171, 18.739], [2.116, 3.719, 16.416], [6.625, 0.802, 20.508], [2.196, 5.809, 15.861], [6.747, 5.658, 12.559], [5.14, 10.496, 12.65], [4.58, 5.843, 14.927]]}, "structure_after_r2SCAN": {"cell_angstrom": [10.5, 10.5, 30.0], "elements": "O Si O O Si O O O O O O O Si Si O O Si Si O O Si O O O O O O Si Si O Si Si O Si Si Si O Si O O O Si Si O O O O O Si Si O O Si Si O O O O O O Si O O O O Si O O O O Si O O O O Hf O O Hf O O O O O O O Hf O O O O O O Hf O O O O Hf O O O Hf Hf O O Hf Hf O O O O O O O O Hf O Hf O Hf Hf O Hf O Hf O Hf O Hf Hf O Hf O O Hf O Hf Hf O O Hf O Hf O O Bi Bi La Bi Bi O O O Bi O O O Bi O O O O La", "tags": "11101010001001110000010010011111101100010101111100010010000101001011001012222211221111222121212211221211112221111112122212222121211121212221121111111111111111111111", "positions_angstrom": [[2.672, 5.326, 10.503], [1.842, 7.954, 12.022], [0.062, 1.68, 10.772], [10.174, 3.996, 5.399], [9.056, 2.439, 13.727], [6.128, 1.006, 5.877], [5.659, 1.399, 10.402], [4.032, 7.667, 8.5], [0.287, 7.834, 7.715], [8.171, 8.088, 8.064], [6.06, 2.186, 17.731], [9.475, 1.37, 5.79], [5.433, 10.312, 6.771], [3.321, 4.081, 9.685], [9.82, 8.454, 10.031], [8.903, 10.262, 11.639], [9.619, 8.668, 8.464], [2.504, 10.096, 7.033], [2.319, 4.42, 5.777], [2.261, 8.677, 6.23], [0.765, 8.012, 6.17], [6.94, 6.929, 10.179], [1.303, 0.606, 6.66], [10.314, 9.224, 5.559], [8.462, 7.747, 12.19], [5.412, 8.695, 6.453], [7.575, 3.194, 5.701], [2.309, 5.111, 12.093], [4.631, 9.12, 12.07], [4.776, 3.875, 10.298], [7.003, 7.105, 11.804], [9.014, 1.252, 11.035], [10.214, 4.12, 9.982], [4.936, 7.294, 7.196], [4.847, 1.476, 11.862], [0.83, 3.12, 10.654], [6.409, 2.52, 8.003], [6.594, 1.3, 9.064], [6.242, 6.45, 7.643], [2.143, 2.93, 9.74], [8.523, 5.543, 8.623], [9.542, 8.799, 11.574], [10.264, 0.127, 6.444], [8.103, 1.332, 9.68], [1.277, 3.812, 12.065], [3.216, 8.564, 12.716], [5.639, 2.652, 12.696], [5.804, 8.046, 12.377], [9.132, 2.937, 6.107], [0.816, 5.0, 6.031], [6.099, 10.469, 8.254], [2.128, 8.028, 10.43], [6.217, 2.586, 6.378], [9.75, 4.507, 8.496], [1.474, 6.468, 12.485], [9.269, 3.171, 7.711], [0.504, 5.069, 7.629], [4.152, 6.164, 6.32], [0.719, 6.55, 5.467], [4.405, 9.267, 10.481], [3.755, 4.588, 6.55], [3.602, 5.027, 13.001], [2.544, 9.824, 8.625], [3.454, 4.271, 8.114], [0.477, 8.812, 12.345], [7.463, 6.754, 8.636], [3.261, 1.592, 11.836], [8.389, 2.227, 12.165], [3.888, 0.28, 6.63], [4.923, 3.544, 6.051], [3.265, 8.676, 9.496], [9.679, 10.195, 7.907], [0.126, 0.516, 16.784], [2.441, 2.514, 22.026], [-0.284, 2.506, 22.221], [3.846, 7.755, 22.516], [2.474, 0.757, 23.977], [7.725, 0.758, 23.978], [9.806, 4.291, 18.453], [1.125, 0.551, 19.801], [-0.291, 6.002, 22.225], [7.719, 4.256, 23.992], [0.719, 2.851, 18.818], [10.284, 7.598, 16.592], [4.3, 7.792, 16.282], [9.206, 4.05, 13.711], [9.092, 4.253, 22.516], [2.469, 4.254, 23.987], [0.035, 0.751, 24.036], [1.009, 7.79, 20.353], [2.433, 6.0, 22.029], [8.046, 1.876, 14.842], [7.683, 6.0, 22.031], [7.363, 6.094, 19.872], [7.692, 2.516, 22.031], [-0.284, 9.5, 22.217], [6.232, 9.577, 18.238], [3.666, 7.783, 20.328], [1.183, 2.505, 23.609], [7.722, 7.753, 23.982], [9.138, 9.508, 18.541], [5.281, 7.76, 24.046], [4.954, 7.881, 18.47], [10.052, 0.952, 18.592], [4.236, 4.154, 16.024], [0.731, 5.702, 18.798], [3.845, 4.257, 22.516], [6.434, 2.508, 23.613], [4.962, 9.505, 22.224], [10.398, 1.547, 13.713], [8.844, 0.814, 20.372], [8.712, 6.065, 18.36], [8.795, 7.719, 20.36], [3.153, 4.265, 20.228], [6.307, 7.86, 20.104], [0.031, 7.754, 24.041], [2.292, 7.718, 16.48], [5.285, 0.757, 24.039], [9.097, 7.751, 22.513], [5.278, 4.256, 24.045], [7.55, 9.516, 19.869], [3.851, 0.758, 22.512], [2.47, 7.753, 23.984], [6.429, 6.006, 23.616], [4.966, 2.509, 22.223], [7.48, 2.526, 19.947], [4.959, 6.008, 22.23], [2.29, 9.393, 19.864], [2.44, 9.504, 22.028], [2.28, 6.2, 19.944], [10.148, 7.636, 18.706], [6.779, 4.505, 15.555], [1.182, 9.501, 23.608], [3.476, 2.195, 18.321], [7.692, 9.504, 22.029], [2.315, 2.316, 19.899], [0.028, 4.252, 24.042], [9.102, 0.753, 22.511], [6.432, 9.505, 23.61], [3.635, 0.713, 20.4], [8.695, 2.489, 18.339], [1.178, 6.0, 23.613], [6.372, 4.215, 19.99], [4.935, 0.697, 18.687], [8.902, 4.232, 20.352], [3.331, 6.406, 18.232], [8.717, 5.402, 15.216], [6.605, 3.904, 11.318], [4.776, 4.313, 18.294], [10.132, 9.448, 15.54], [1.95, 0.98, 13.536], [9.922, 4.297, 16.445], [1.679, 9.126, 15.184], [3.698, 9.609, 18.37], [6.107, 2.49, 15.501], [1.446, 8.583, 18.14], [2.598, 2.547, 14.611], [6.079, 6.231, 18.219], [2.09, 3.906, 16.087], [6.324, 0.836, 20.124], [2.263, 5.984, 15.46], [6.718, 5.709, 12.566], [5.132, 10.535, 12.654], [4.725, 5.982, 14.709]]}, "run_times": ["melt and quench of 2 cells with the learned potential PET-MAD, 64 runs (164 atoms): 2,636 to 8,797 s each on 4 vCPUs (AMD EPYC, Intel Xeon).", "r²SCAN relaxation, 127 runs (164 atoms): 116 to 1,249 s each on 16 vCPUs (AMD EPYC, Intel Xeon).", "HSE06 single point, 4 runs (164 atoms): 659 to 1,110 s each on 16 vCPUs (Intel Xeon)."]}